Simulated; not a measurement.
{"formula": "Li2Co(CO3)2·4H2O", "space_group": "C2/c", "property": "effective masses", "method": {"name": "r²SCAN+U+rVV10 without spin–orbit coupling or phonons, as the bare bands' conductivity masses, averaged over each edge's carriers at 300 K", "program": "The DFT code and BoltzTraP2 26.3.1"}, "notes": ["A carrier's mass is the harmonic mean over directions.", "The distance to the next band is the least at one k-point, among the states within 0.1 eV of the edge.", "The moments are held in their order, which a real crystal may have lost at 300 K. Another order, even of nearly the same energy, can halve or double a heavy mass.", "Values are capped at 50 mₑ. A heavier mass is only rough, and the interpolation's noise can make it far too light.", "These masses can depend strongly on the U, and with the same U two codes differed by a quarter in one of our tests. Real carriers in such a crystal may hop as small polarons, which are left out.", "The remaining notes are on the crystal's structure and ground state.", "In our tests on oxides, the gap in r²SCAN with a U missed measured ones by 0.5 eV on average, and was about as often too wide as too narrow.", "r²SCAN+U+rVV10 can choose the wrong magnetic order, or give one to a crystal that really has none."], "caution": "Some of these results are doubtful; see the notes after them.", "values": {"electron_mass_mₑ": "over 50", "electron_masses_by_direction_mₑ": {"along b": "over 50", "at 7° from [10−1]": "over 50", "at 22° from [101]": "over 50"}, "electron_density_of_states_mass_mₑ": 31, "effective_density_of_conduction_states_at_300_K_per_cm3": 4.3e+21, "distance_to_the_next_conduction_band_of_its_spin_eV": 0.0, "hole_mass_mₑ": 18, "hole_masses_by_direction_mₑ": {"along a": 10, "along b": 15, "normal to the ab plane": "over 50"}, "hole_density_of_states_mass_mₑ": 12, "effective_density_of_valence_states_at_300_K_per_cm3": 1e+21, "distance_to_the_next_valence_band_of_its_spin_eV": 0.0}, "structure": {"cell": {"a": 8.457, "b": 6.553, "c": 14.097, "beta": 103.74}, "sites": [["Li", "8f", 0.0752, 0.1722, 0.4568], ["Co", "4e", 0, 0.447, 0.25], ["H", "8f", 0.0588, 0.1848, 0.8874], ["H", "8f", 0.1267, 0.1661, 0.6319], ["H", "8f", 0.1603, 0.4693, 0.0509], ["H", "8f", 0.1938, 0.4597, 0.9459], ["C", "8f", 0.2146, 0.2332, 0.2021], ["O", "8f", 0.0257, 0.1165, 0.5876], ["O", "8f", 0.0991, 0.3271, 0.1401], ["O", "8f", 0.1668, 0.3478, 0.8273], ["O", "8f", 0.2, 0.451, 0.5022], ["O", "8f", 0.2055, 0.229, 0.2908]], "relaxed_in": "r²SCAN+U+rVV10 (U = 2.3 eV on Co)", "starting_structure": "a calculated one from the Materials Project"}, "ground_state": {"method": "r²SCAN+U+rVV10", "program": "dft", "energy_above_hull_meV_per_atom": 9, "magnetic_order": "antiferromagnetic"}, "notes_on_the_results": {"notes": ["Electrons: 2300 mₑ along b, 2500 at 7° from [10−1] and 7800 at 22° from [101], with a harmonic mean of 3200. Their density-of-states mass, with all bands and valleys, is 30.9 mₑ. Two bands of one spin meet at the edge, to within 5 meV.", "Holes: 10.1 mₑ along a, 14.7 along b and 400 normal to the ab plane, with a harmonic mean of 17.6. Their density-of-states mass, with all bands and valleys, is 11.9 mₑ. At the edge's own wavevector, the next band of its spin lies 0.01 eV lower. Among the states within 0.1 eV of the edge, that vertical distance falls to zero.", "The magnetic cell is twice as large as the crystal's primitive cell. That folds the bands, so the next band can be the same one, brought from another wavevector."], "on_the_method": {"known_error": "We have no test on magnets or on bands as narrow as its electrons' and holes', whose masses depend strongly on the functional and the U, and whose real carriers often hop as small polarons."}}, "run_times": {"this_property": ["r²SCAN+U+rVV10 single point with band energies, 7 runs (92 atoms, 60 k-points, spin-polarised): from 1.7 min (bands at 1 k-point) to 5.8 min (bands at 160 k-points) on 16 vCPUs (Intel Xeon), summing to 31 min.", "BoltzTraP2, band interpolation and Boltzmann transport (92 atoms, 20 bands, 238 irreducible k-points): 3 s on 4 vCPUs (AMD EPYC).", "Together these used 8.3 vCPU-hours."]}}